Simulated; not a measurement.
{"material": "amorphous Si₈₂H₁₈ at 2.341 g/cm³", "nominal_atomic_percent": {"H": 18.0, "Si": 82.0}, "how_its_cells_were_made": "Learned potentials (NEPs) cooled 6 melts of about 111 atoms (starting temperature 1900 to 2100 K) at 4.2 to 290 K/ps, at the stated density. Of several coolings of each, the amorphous one of lowest energy was annealed by the learned potential PET-MAD. The amorphous ones were 6 from NEP89. VASP, in r²SCAN+rVV10 without spin, then relaxed each glass's atoms at 0 K. Springs hindered gas molecules from forming while it was hot. The density is an input. So fast a quench leaves far more dangling bonds than a real film has, and the composition may really crystallise or unmix.", "cell": "Number 3 of 6. One cell's values scatter about the glass's.", "atoms_in_the_cell": {"H": 20, "Si": 91}, "structure": {"method": "A learned potential's quench, last relaxed in r²SCAN+rVV10 by our DFT code.", "cubic_cell_side_angstrom": 12.225, "positions_angstrom": {"H": [[9.56, 11.6, 3.97], [9.91, 11.01, 6.22], [9.54, 7.58, 0.31], [10.22, 11.03, 9.09], [10.81, 8.82, 10.53], [11.35, 0.01, 2.74], [8.87, 10.01, 7.69], [11.39, 10.23, 0.94], [8.04, 11.57, 5.47], [7.13, 11.99, 10.98], [8.42, 10.23, 11.92], [6.04, 10.14, 11.34], [7.82, 8.71, 2.57], [7.82, 11.03, 1.85], [10.05, 10.44, 1.92], [6.44, 10.77, 6.92], [9.32, 5.97, 2.16], [10.83, 12.05, 0.47], [11.67, 7.44, 12.05], [7.21, 10.43, 4.01]], "Si": [[0.8, 2.93, 6.19], [8.98, 8.5, 3.8], [7.48, 5.69, 5.31], [10.58, 5.19, 8.39], [7.76, 1.61, 3.35], [2.73, 0.79, 8.73], [5.35, 5.41, 10.59], [3.74, 10.97, 8.62], [6.1, 6.32, 1.71], [4.85, 0.02, 4.79], [5.58, 0.7, 0.93], [6.56, 8.52, 1.5], [4.82, 2.53, 12.04], [9.37, 3.6, 7.09], [6.44, 5.26, 7.34], [12.01, 6.75, 1.1], [2.73, 5.69, 5.54], [10.75, 7.47, 7.86], [8.49, 3.4, 10.3], [2.56, 0.06, 4.76], [1.59, 4.94, 9.78], [0.67, 0.08, 9.48], [5.95, 1.18, 6.43], [1.44, 3.64, 11.65], [11.72, 7.56, 5.76], [5.72, 5.48, 3.77], [3.99, 11.31, 0.58], [7.85, 0.24, 1.46], [7.81, 5.03, 0.97], [10.63, 2.77, 1.67], [4.2, 4.77, 7.09], [5.02, 8.27, 7.98], [0.48, 4.59, 7.82], [11.84, 2.11, 9.77], [5.75, 10.26, 4.23], [4.18, 7.02, 4.46], [8.76, 3.61, 2.73], [8.75, 8.54, 7.86], [11.32, 5.67, 4.46], [11.56, 1.22, 5.57], [11.71, 4.44, 0.35], [11.98, 8.71, 9.6], [1.01, 1.39, 11.58], [4.31, 6.19, 0.25], [5.47, 1.48, 3.1], [4.56, 3.47, 3.76], [7.16, 11.92, 9.5], [7.79, 7.91, 5.74], [10.37, 6.87, 2.74], [1.13, 4.43, 4.38], [1.77, 1.27, 2.94], [5.5, 8.45, 5.69], [12.02, 9.56, 4.54], [9.74, 1.36, 6.96], [7.43, 3.42, 8.26], [2.2, 9.9, 7.21], [3.42, 10.09, 10.86], [11.39, 11.15, 6.08], [4.49, 2.84, 5.97], [9.82, 0.92, 0.4], [9.39, 4.43, 4.88], [8.03, 0.83, 5.52], [9.72, 1.5, 10.45], [2.97, 7.97, 11.85], [2.5, 3.47, 2.78], [10.16, 10.39, 3.39], [8.96, 6.52, 11.66], [3.27, 4.13, 0.7], [6.68, 3.81, 11.62], [3.75, 4.38, 9.29], [0.14, 10.54, 8.04], [7.25, 9.34, 11.65], [4.18, 2.19, 9.82], [11.69, 1.38, 3.24], [3.05, 8.58, 3.22], [2.06, 10.02, 4.84], [2.71, 7.9, 8.22], [10.26, 4.9, 10.71], [1.85, 12.19, 1.05], [2.62, 1.58, 6.53], [7.99, 7.89, 10.01], [1.29, 6.65, 6.91], [6.1, 1.56, 8.67], [4.73, 9.76, 2.19], [6.31, 6.76, 9.06], [1.6, 8.19, 1.49], [9.33, 12.2, 8.83], [5.9, 10.41, 8.26], [0.63, 10.21, 0.84], [1.11, 10.37, 10.83], [1.57, 7.26, 10.14]]}}, "density": {"method": "It's an input.", "g_per_cm3": 2.34}, "pressure": {"method": "The static pressure at that density, in r²SCAN+rVV10 by our DFT code.", "known_error": "It was within 1.5 GPa of VASP's in 19 films. It depends on the quench, and isn't a prediction of a deposited film's stress.", "gpa": 6.0}, "thermal_conductivity": {"method": "Calculated by the harmonic theory of Allen and Feldman, in r²SCAN+rVV10 without spin, by our plane-wave PAW DFT code. That relaxed the cell's atoms again at its volume, to 0.003 eV/Å, and found its force constants by perturbation theory, at 500 eV and the k-point (¼, ¼, ¼). They were interpolated to 4×4×4 wavevectors. The long-ranged forces of the Born charges are left out in this cell, where the filled and empty levels at that k-point, which may be a defect's, lie within 0.5 eV, and the levels there are smeared by 0.05 eV. A mode's diffusivity sums its couplings to the others by the heat flux, and we gave that sum's delta function a Gaussian's standard deviation of 1.2 meV, which is four spacings of the lower half of the modes. The modes have Bose–Einstein statistics, and the structure is frozen at every temperature. Anharmonicity, the long free paths of sound waves, any electrons' heat and a film's interfaces are left out.", "known_error": "It failed its check, and can read far too low. For 17 films of silicon nitride, silicon and carbon at room temperature, it gave a median 0.7 of the measured value, and 0.4 to 1.0 for eight in ten. It told them apart no better than one constant does. Hydrogenated silicon came out at a third of the measured value, and a bulk diamond-like carbon at under a tenth. Three carbon films read 0.8 to 1.5 at room temperature, and 0.4 to 0.9 at 100 K.", "at_300_k_w_per_m_k": 0.682, "along_x_y_and_z_at_300_k_w_per_m_k": [0.608, 0.668, 0.77], "by_temperature_w_per_m_k": {"100 K": 0.413, "150 K": 0.536, "200 K": 0.609, "250 K": 0.654, "300 K": 0.682, "400 K": 0.715, "500 K": 0.731, "600 K": 0.741}}, "run_times": ["r²SCAN+rVV10 relaxation, perturbation theory and Allen–Feldman sums in our DFT code (111 atoms): 1,629 s on 16 vCPUs (AMD EPYC)."]}